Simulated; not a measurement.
{"material": "amorphous Y₀.₈Sr₀.₂O₁.₂N₀.₁₃ on SiGe₃", "family": "amorphous insulators on silicon, germanium and other cubic channels", "design": {"channel": "SiGe3", "host": "Y", "guest": "Sr", "share": 0.2, "nitrogen": 0.1}, "what": "one cell of amorphous Y₀.₈Sr₀.₂O₁.₂N₀.₁₃", "formula": "Sr9Y36N6O54", "method": "Quenched from the melt with the learned potential PET-MAD, which also gave the vibrations, and relaxed with its cell in r²SCAN (our DFT code). The gap with vibrations is from one snapshot, so its difference from the gap at rest is noisy. A gap is at Γ. It passes over one filled level for every 20 anions, and up to as many empty ones that are spread over fewer than ten atoms. The optical permittivity is from r²SCAN in VASP.", "check_against_measurements": {"summary": "This method failed its check, against internal photoemission from one group on 12 channels and photoemission from seven groups on silicon. Between channels, a change in the insulator's conduction edge over the channel's valence edge was 0.68 eV off (root mean square), where 0.5 was allowed and predicting no change gives 0.70. A change of insulator was 0.69 eV off for electrons, against 0.64, and 0.87 for holes, against 0.92. Without silica, both were about twice as far off as predicting no change. Against internal photoemission, the conduction edges of insulators other than silica lay 0.5 eV too low on silicon, on average, and 0.5 eV too high on germanium. Barriers for holes were 0.7 eV too high on average, and Al₂O₃'s and HfO₂'s on silicon 0.9 to 2.3 eV too high. Nine of the alloy channels weren't compared, SiGe among them. The channel's gap, which the barrier for electrons subtracts, is unchecked, as are the density, the permittivity and the bonds.", "properties": {}}, "caveats": ["By our own rule, a cell is partly crystallised if its cations' strongest Bragg peak is over half a perfect crystal's. Glassy ones have 0.15 to 0.4 of it, and some lie between.", "The hybrid's gaps of these glasses can miss those of real films by about 2 eV either way. Silica's is 9.9 eV against a measured 8.9 (Afanas'ev and Stesmans, 2000)."], "quench_ps": 13.8, "partly_crystallised": false, "density_g_cm3": 4.675, "optical_permittivity_zz": 3.806, "gap_ev": {"r2scan": 2.842, "hse06": 3.622, "dielectric_dependent_pbe0": 4.44, "dielectric_dependent_pbe0_with_vibrations": 4.231}, "cations": {"Sr": {"anions_around": 5.667, "median_bond_angstrom": 2.544}, "Y": {"anions_around": 5.583, "median_bond_angstrom": 2.284}}, "largest_force_left_ev_angstrom": 0.05, "structure_from_learned_potential": {"lattice_angstrom": [[12.087, 0.0, 0.0], [0.0, 12.087, 0.0], [0.0, 0.0, 12.087]], "sites_fractional": [["Sr", 0.7338, 0.1667, 0.5089], ["O", 0.6194, 0.6999, 0.4724], ["O", 0.497, 0.1746, 0.0744], ["Sr", 0.4982, 0.8897, 0.4677], ["Y", 0.9196, 0.0127, 0.0318], ["O", 0.304, 0.0507, 0.1438], ["O", 0.4464, 0.4495, 0.4624], ["Y", 0.1745, 0.8646, 0.0485], ["O", 0.0745, 0.706, 0.0613], ["O", 0.1775, 0.5798, 0.5833], ["O", 0.1084, 0.3619, 0.0096], ["O", 0.6956, 0.5269, 0.6228], ["O", 0.4461, 0.9913, 0.6413], ["O", 0.8699, 0.7654, 0.607], ["Y", 0.1607, 0.4365, 0.1738], ["Sr", 0.9093, 0.4413, 0.7182], ["Y", 0.6857, 0.5162, 0.9874], ["O", 0.9222, 0.9234, 0.4015], ["Sr", 0.9114, 0.3207, 0.0075], ["Y", 0.4188, 0.1673, 0.2421], ["O", 0.0879, 0.3595, 0.4436], ["Sr", 0.6887, 0.1958, 0.1192], ["Y", 0.8108, 0.5411, 0.2191], ["Y", 0.4173, 0.6315, 0.9668], ["O", 0.3888, 0.6889, 0.6087], ["O", 0.5352, 0.9636, 0.9072], ["O", 0.9926, 0.617, 0.8203], ["Y", 0.0293, 0.689, 0.6588], ["N", 0.2815, 0.3023, 0.2315], ["O", 0.3941, 0.05, 0.3792], ["O", 0.301, 0.534, 0.086], ["O", 0.2917, 0.2508, 0.5308], ["Y", 0.3903, 0.0544, 0.9852], ["Y", 0.6574, 0.3778, 0.7195], ["O", 0.2555, 0.9479, 0.9002], ["Y", 0.6322, 0.8446, 0.0168], ["O", 0.7958, 0.7091, 0.3102], ["N", 0.1324, 0.0635, 0.4302], ["O", 0.6178, 0.8481, 0.198], ["Y", 0.9819, 0.0757, 0.3029], ["Sr", 0.335, 0.8352, 0.7442], ["O", 0.5985, 0.5332, 0.2329], ["Sr", 0.4573, 0.4085, 0.1541], ["Y", 0.3011, 0.0672, 0.5448], ["Y", 0.9351, 0.3393, 0.3386], ["Y", 0.2699, 0.7039, 0.4674], ["O", 0.7593, 0.3925, 0.113], ["Y", 0.8704, 0.1445, 0.7682], ["N", 0.0758, 0.0037, 0.1557], ["O", 0.3002, 0.2022, 0.9355], ["Y", 0.0694, 0.2008, 0.5515], ["Y", 0.7916, 0.6212, 0.4993], ["Y", 0.1056, 0.9828, 0.7978], ["Y", 0.4151, 0.3382, 0.8723], ["O", 0.5177, 0.2292, 0.7632], ["O", 0.134, 0.8419, 0.6842], ["O", 0.1897, 0.1147, 0.6921], ["O", 0.0791, 0.7328, 0.4533], ["O", 0.5904, 0.6815, 0.9636], ["O", 0.607, 0.3038, 0.5374], ["O", 0.354, 0.77, 0.0601], ["O", 0.8193, 0.1468, 0.9471], ["O", 0.0122, 0.2701, 0.7219], ["N", 0.2252, 0.5507, 0.3304], ["O", 0.8219, 0.046, 0.1998], ["O", 0.0529, 0.1291, 0.9273], ["O", 0.7633, 0.4256, 0.859], ["O", 0.2969, 0.6565, 0.8388], ["Y", 0.6174, 0.3998, 0.3798], ["O", 0.5058, 0.4556, 0.9721], ["Y", 0.0663, 0.5428, 0.4336], ["Y", 0.4461, 0.3095, 0.5988], ["Y", 0.1555, 0.2509, 0.8313], ["O", 0.4158, 0.7305, 0.3435], ["Y", 0.1537, 0.1704, 0.0958], ["Y", 0.9272, 0.7301, 0.9577], ["O", 0.5699, 0.265, 0.2786], ["O", 0.6895, 0.9641, 0.4476], ["O", 0.789, 0.2671, 0.6775], ["O", 0.9459, 0.5551, 0.5669], ["O", 0.9947, 0.5047, 0.2543], ["O", 0.2517, 0.4049, 0.813], ["O", 0.0217, 0.8906, 0.9301], ["Y", 0.2761, 0.3806, 0.4002], ["Y", 0.3015, 0.542, 0.7051], ["O", 0.0071, 0.243, 0.1967], ["O", 0.1965, 0.8114, 0.2405], ["Y", 0.2402, 0.9717, 0.302], ["N", 0.7929, 0.4525, 0.3834], ["Y", 0.5679, 0.0546, 0.7558], ["O", 0.9668, 0.0234, 0.6474], ["Y", 0.5883, 0.6973, 0.2952], ["Y", 0.7632, 0.9048, 0.2959], ["Y", 0.0777, 0.9085, 0.5163], ["Sr", 0.1471, 0.5527, 0.9358], ["N", 0.4663, 0.453, 0.71], ["O", 0.2674, 0.8857, 0.4862], ["O", 0.8217, 0.6175, 0.0513], ["O", 0.7315, 0.0363, 0.6908], ["Sr", 0.0099, 0.752, 0.2592], ["Y", 0.821, 0.9271, 0.5734], ["O", 0.8072, 0.8672, 0.0087], ["Y", 0.527, 0.5796, 0.5749], ["Y", 0.3044, 0.6769, 0.2099], ["O", 0.9176, 0.1921, 0.4389]]}, "structure_after_r2scan": {"lattice_angstrom": [[12.201, -0.001, -0.19], [-0.001, 12.037, -0.2], [-0.19, -0.2, 11.947]], "sites_fractional": [["Sr", 0.7385, 0.1652, 0.5027], ["O", 0.6202, 0.6964, 0.4789], ["O", 0.4949, 0.1737, 0.0772], ["Sr", 0.4983, 0.896, 0.4701], ["Y", 0.9169, 0.0125, 0.0297], ["O", 0.3026, 0.0509, 0.145], ["O", 0.4471, 0.4466, 0.4624], ["Y", 0.1724, 0.8629, 0.0502], ["O", 0.073, 0.704, 0.0609], ["O", 0.1781, 0.5837, 0.5825], ["O", 0.1067, 0.3612, 0.004], ["O", 0.6967, 0.5213, 0.6201], ["O", 0.449, 0.9948, 0.6465], ["O", 0.871, 0.7635, 0.61], ["Y", 0.161, 0.4391, 0.1728], ["Sr", 0.9062, 0.4418, 0.713], ["Y", 0.6832, 0.516, 0.9859], ["O", 0.9228, 0.924, 0.3989], ["Sr", 0.9082, 0.3227, 0.0057], ["Y", 0.4193, 0.1679, 0.2452], ["O", 0.0902, 0.3637, 0.4386], ["Sr", 0.6869, 0.197, 0.118], ["Y", 0.8076, 0.5419, 0.2205], ["Y", 0.4158, 0.6277, 0.9695], ["O", 0.3893, 0.6871, 0.6131], ["O", 0.5321, 0.9608, 0.9067], ["O", 0.9922, 0.6165, 0.8188], ["Y", 0.0315, 0.6908, 0.6608], ["N", 0.2794, 0.3011, 0.2309], ["O", 0.3937, 0.0576, 0.3859], ["O", 0.2998, 0.5316, 0.0859], ["O", 0.2851, 0.257, 0.538], ["Y", 0.3877, 0.053, 0.9849], ["Y", 0.6594, 0.3731, 0.7177], ["O", 0.2515, 0.9448, 0.9049], ["Y", 0.6316, 0.8425, 0.0144], ["O", 0.7904, 0.7098, 0.3141], ["N", 0.1327, 0.0662, 0.4312], ["O", 0.6161, 0.8458, 0.1949], ["Y", 0.9817, 0.0757, 0.3036], ["Sr", 0.3376, 0.8355, 0.7503], ["O", 0.5962, 0.5347, 0.2354], ["Sr", 0.4557, 0.4048, 0.1539], ["Y", 0.3007, 0.0693, 0.5542], ["Y", 0.9343, 0.3404, 0.3347], ["Y", 0.269, 0.7079, 0.4709], ["O", 0.7563, 0.3927, 0.1096], ["Y", 0.8759, 0.1432, 0.7657], ["N", 0.0751, 0.0026, 0.1558], ["O", 0.3066, 0.2006, 0.9248], ["Y", 0.0789, 0.2118, 0.5496], ["Y", 0.7912, 0.619, 0.5022], ["Y", 0.1044, 0.9823, 0.8008], ["Y", 0.4176, 0.3357, 0.8659], ["O", 0.5257, 0.2292, 0.7592], ["O", 0.1395, 0.8417, 0.6841], ["O", 0.1861, 0.1111, 0.6924], ["O", 0.0783, 0.7362, 0.4537], ["O", 0.5861, 0.6791, 0.9588], ["O", 0.6097, 0.2994, 0.5341], ["O", 0.3501, 0.7667, 0.063], ["O", 0.8171, 0.1446, 0.9424], ["O", 0.0139, 0.2728, 0.7204], ["N", 0.2241, 0.553, 0.3305], ["O", 0.8211, 0.0474, 0.1978], ["O", 0.0503, 0.1291, 0.9254], ["O", 0.7664, 0.4271, 0.8589], ["O", 0.2967, 0.6547, 0.8383], ["Y", 0.6203, 0.4034, 0.3841], ["O", 0.5061, 0.4527, 0.9745], ["Y", 0.0651, 0.5473, 0.4307], ["Y", 0.4503, 0.3068, 0.5922], ["Y", 0.1546, 0.256, 0.8377], ["O", 0.4169, 0.7334, 0.3483], ["Y", 0.1492, 0.168, 0.1007], ["Y", 0.9248, 0.7266, 0.9568], ["O", 0.5726, 0.2658, 0.2801], ["O", 0.6897, 0.9613, 0.4404], ["O", 0.791, 0.2638, 0.6763], ["O", 0.9493, 0.5548, 0.5654], ["O", 0.9918, 0.5038, 0.2503], ["O", 0.2546, 0.4065, 0.813], ["O", 0.0178, 0.8875, 0.9277], ["Y", 0.2741, 0.3842, 0.4017], ["Y", 0.3031, 0.538, 0.7019], ["O", 0.0023, 0.2399, 0.1913], ["O", 0.1958, 0.8123, 0.2441], ["Y", 0.2405, 0.9757, 0.3055], ["N", 0.7947, 0.4528, 0.3825], ["Y", 0.576, 0.0552, 0.7609], ["O", 0.9651, 0.0148, 0.6504], ["Y", 0.5888, 0.7001, 0.2994], ["Y", 0.7643, 0.9043, 0.2889], ["Y", 0.0779, 0.9135, 0.5193], ["Sr", 0.1485, 0.5526, 0.9317], ["N", 0.4691, 0.4508, 0.7094], ["O", 0.2691, 0.8911, 0.4896], ["O", 0.8199, 0.6192, 0.0525], ["O", 0.7334, 0.0332, 0.6877], ["Sr", 0.01, 0.7541, 0.2579], ["Y", 0.8202, 0.9222, 0.5703], ["O", 0.806, 0.8648, 0.0111], ["Y", 0.5275, 0.5801, 0.58], ["Y", 0.3042, 0.6778, 0.2125], ["O", 0.9221, 0.1973, 0.4385]]}, "run_times": ["r²SCAN and HSE06 on the channel's crystal in our DFT code (8 atoms): 227 s on 16 vCPUs (AMD EPYC).", "melt, quench and vibrations of the glass with PET-MAD, 6 runs (105 atoms): 1,587 to 2,153 s each on 4 vCPUs (AMD EPYC).", "r²SCAN relaxation of the glass in our DFT code, 6 runs (105 atoms): 114 to 481 s each on 16 vCPUs (AMD EPYC, Intel Xeon).", "levels of the glass in our DFT code, once with HSE06 and twice with dielectric-dependent PBE0, 6 runs (105 atoms): 226 to 676 s each on 16 vCPUs (AMD EPYC, Intel Xeon).", "melt and quench of the insulator on the channel with PET-MAD, 10 runs (220 atoms): 1,095 to 3,314 s each on 16 vCPUs (AMD EPYC).", "r²SCAN relaxation of the stack in our DFT code, 10 runs (220 atoms): 215 to 491 s each on 16 vCPUs (AMD EPYC, Intel Xeon)."]}